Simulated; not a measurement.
{"material": "PdGa₅ on AlGaAs₂(001)", "family": "metallic compounds on III–V and II–VI semiconductors", "design": {"semiconductor": "AlGaAs2", "face": "(001)", "contact": "PdGa5"}, "name": "PdGa₅ on AlGaAs₂(001)", "semiconductor": "AlGaAs2", "semiconductor_face": "(001)", "contact": "PdGa5", "contact_structure": "relaxed from COD 1522867", "contact_space_group": "I4/mcm", "spin": "none, so any magnetic order is left out", "terminating_element": null, "segregated_element": null, "method": "Periodic cells of alternating semiconductor and contact, each with two interfaces and its own orientation of the contact, which takes the strain. The learned potential PET-MAD chose each cell's endings and arrangement. Our DFT code then relaxed all but the semiconductor's middle in r²SCAN (PAW, 480 eV). A barrier joins r²SCAN's Fermi level to the bulk's HSE06 band edges through the electrostatic potential in that middle, with spin–orbit coupling in the valence edge. It and the interface energy are means of the cell's two interfaces. The interface energy is against the bulk semiconductor and the strained contact, whose strain energy is the learned potential's, at the chemical potentials given, which are in the middle of any range that is left free, and against the pure element for any added atoms. That with no reservoir has each cell at the potentials that favour it least, of those that the two crystals allow with the difference between the two mixed elements held as given. A relaxation has settled once its forces are under 0.12 eV/Å and the next step promises under 0.03 eV, or once they are under 0.35 eV/Å and two steps have gained under 0.03 eV.", "check_against_measurements": {"summary": "This method failed its comparison with measurements on such contacts. Against 47 published barriers of cleanly laid contacts on III–V crystals, nearly all pure metals and two on an antimony-covered face, it was 0.30 eV off (root mean square), and 0.19 eV too low on average. The difference between two contacts on one crystal was 0.22 eV off, which is worse than the 0.17 eV of predicting none, though the difference between two semiconductors under one metal did beat that. These compounds, the ordered alloys and interface energies are unchecked. So these values are this method's, and aren't known to be a real contact's.", "properties": {}}, "notes": ["with one cell, the barrier is that of the arrangement found, and another search could give a different one", "arsenic's chemical potential is against its layers as r²SCAN relaxed them, which lie much further apart than in grey arsenic", "every interface is clean and at 0 K; the search lets the outer 3 to 4 Å of each crystal mix, which for a reactive metal can take up most or all of the contact, as that may be only 11 Å thick", "the search is short and can miss the lowest arrangement, and the barriers have no image lowering or band bending", "the k-mesh is shifted to leave out the zone's centre, so states at a band's very edge aren't sampled; a negative barrier means that the Fermi level lies in the band, and its size is rough", "VASP supplied the band edges' small steps from the k-mesh to the true extrema, and the spin–orbit shift", "the two mixed elements' chemical potentials differ as the energies of formation of AlAs and GaAs do, or as nearly as the contact allows", "AlGaAs₂ is an ordered crystal, which stands for the alloy with equal parts", "a parent compound's calculated gap is 0.2 to 0.4 eV too narrow, so this crystal's is probably narrower than the real alloy's"], "caution": "Some of these results are doubtful; see the notes after them.", "electron_barrier_eV": 0.92, "hole_barrier_eV": 0.82, "hse06_band_gap_eV": 1.74, "interface_energy_J_per_m2": 0.72, "interface_energy_with_no_reservoir_J_per_m2": 0.83, "values_are": "means over the cells", "cells_without_a_result": 0, "barrier_standard_error_eV": 0.14, "barrier_standard_error_is": "from the 0.14 eV by which such a contact's cells usually scatter", "chemical_potentials_against_the_elements_eV": {"Al": -0.48, "Ga": -0.13, "As": -0.76, "Pd": -0.66}, "cells": [{"contact_face": "(001)", "contact_strains_percent": [-1.4, -1.4], "area_angstrom2": 80.6, "formula": "Al20As40Ga77Pd13", "electron_barrier_eV": 0.92, "hole_barrier_eV": 0.82, "interface_energy_J_per_m2": 0.72, "rough_electron_barriers_at_the_semiconductors_upper_and_lower_faces_from_the_field_in_its_middle_eV": [0.81, 1.03], "k_mesh": [4, 4, 1], "largest_force_eV_per_angstrom": 0.066, "relaxation_settled": true, "thickest_mixed_layer_angstrom": 0.0, "contact_atoms": 66, "contact_atoms_over_3.6_angstrom_from_the_semiconductors": 45, "structure_from_the_learned_potential": {"lattice_angstrom": [[4.015, 8.029, 0.0], [-8.029, 4.015, 0.0], [1.341, -5.895, 38.108]], "species": ["Ga", "Ga", "Ga", "Ga", "Ga", "Ga", "Ga", "Ga", "Pd", "Pd", "Pd", "Pd", "Ga", "Ga", "Ga", "Ga", "Ga", "Ga", "Ga", "Ga", "Pd", "Ga", "Ga", "Ga", "Ga", "As", "As", "As", "As", "As", "Al", "Al", "Al", "Al", "Al", "As", "As", "As", "As", "As", "Ga", "Ga", "Ga", "Ga", "Ga", "As", "As", "As", "As", "As", "Al", "Al", "Al", "Al", "Al", "As", "As", "As", "As", "As", "Ga", "Ga", "Ga", "Ga", "Ga", "As", "As", "As", "As", "As", "Al", "Al", "Al", "Al", "Al", "As", "As", "As", "As", "As", "Ga", "Ga", "Ga", "Ga", "Ga", "As", "As", "As", "As", "As", "Al", "Al", "Al", "Al", "Al", "As", "As", "As", "As", "As", "Ga", "Ga", "Ga", "Ga", "Ga", "Ga", "Ga", "Ga", "Ga", "Ga", "Ga", "Pd", "Pd", "Pd", "Pd", "Ga", "Ga", "Ga", "Ga", "Ga", "Ga", "Ga", "Ga", "Ga", "Ga", "Ga", "Ga", "Ga", "Ga", "Ga", "Ga", "Ga", "Ga", "Ga", "Pd", "Pd", "Pd", "Pd", "Ga", "Ga", "Ga", "Ga", "Ga", "Ga", "Ga", "Ga", "Ga", "Ga", "Ga", "Ga"], "cartesian_positions_angstrom": [[-0.177, 8.003, -16.992], [-3.877, 4.874, -16.971], [-0.38, 4.565, -16.951], [-2.512, 10.511, -16.823], [-3.651, 8.195, -16.679], [-1.539, 2.24, -16.716], [-6.154, 6.065, -16.689], [2.123, 6.832, -16.681], [-1.967, 6.375, -15.929], [-4.048, 2.418, -15.879], [1.944, 4.44, -15.768], [-0.106, 0.324, -15.341], [-5.666, 4.142, -14.851], [1.378, 8.612, -14.798], [-1.692, 8.713, -14.738], [-2.205, 4.048, -14.769], [0.259, 2.761, -14.594], [-4.287, 9.904, -14.547], [0.149, 5.839, -14.532], [-3.879, 6.3, -14.238], [-4.006, 4.057, -13.088], [-4.047, 11.947, -12.816], [-4.054, 8.208, -12.69], [0.058, 7.671, -12.728], [-0.008, 4.233, -12.537], [-5.97, 4.006, -11.509], [-2.147, 4.029, -11.394], [-1.983, 8.021, -11.338], [2.034, 8.018, -11.313], [-5.999, 8.065, -11.227], [-1.973, 10.096, -9.983], [-6.033, 5.953, -9.967], [-2.019, 2.056, -9.944], [-2.044, 5.988, -9.923], [2.035, 6.048, -9.828], [-4.016, 2.021, -8.529], [-0.004, 2.003, -8.546], [-4.043, 6.013, -8.525], [-3.955, 10.046, -8.51], [-0.024, 6.031, -8.515], [0.006, 4.01, -7.102], [-0.012, 8.041, -7.094], [-4.01, 4.017, -7.089], [-4.012, 8.025, -7.097], [-8.022, 4.028, -7.09], [-6.017, 4.016, -5.662], [2.01, 4.017, -5.67], [2.006, 8.03, -5.674], [-2.0, 4.012, -5.669], [-2.011, 8.029, -5.664], [-2.007, 10.037, -4.256], [-6.022, 6.022, -4.256], [2.007, 6.022, -4.256], [-2.007, 2.007, -4.256], [-2.007, 6.022, -4.256], [0.0, 10.037, -2.844], [-4.015, 6.022, -2.844], [-4.015, 10.037, -2.844], [0.0, 2.007, -2.844], [0.0, 6.022, -2.844], [-4.015, 4.015, -1.422], [-4.015, 8.029, -1.422], [0.0, 0.0, -1.422], [0.0, 4.015, -1.422], [0.0, 8.029, -1.422], [-6.022, 4.015, 0.0], [2.007, 4.015, 0.0], [2.007, 8.029, 0.0], [-2.007, 4.015, 0.0], [-2.007, 8.029, 0.0], [-2.007, 10.037, 1.411], [-6.022, 6.022, 1.411], [2.007, 6.022, 1.411], [-2.007, 2.007, 1.411], [-2.007, 6.022, 1.411], [0.0, 10.037, 2.822], [-4.015, 6.022, 2.822], [-4.015, 10.037, 2.822], [0.0, 2.007, 2.822], [0.0, 6.022, 2.822], [-4.015, 4.015, 4.245], [-4.015, 8.029, 4.245], [0.0, 0.0, 4.245], [0.0, 4.015, 4.245], [0.0, 8.029, 4.245], [-6.024, 4.013, 5.691], [2.018, 3.995, 5.69], [2.013, 8.019, 5.693], [-2.011, 4.01, 5.643], [-2.013, 8.04, 5.698], [-2.048, 5.996, 7.044], [-1.99, 2.029, 7.053], [2.021, 5.998, 7.087], [-2.013, 10.053, 7.113], [-6.002, 6.007, 7.113], [-0.045, 5.944, 8.443], [-3.973, 2.045, 8.503], [-3.987, 5.966, 8.552], [-0.009, 2.023, 8.51], [-4.021, 10.04, 8.585], [0.03, 7.985, 9.744], [-3.986, 7.995, 9.969], [3.862, 8.07, 9.978], [0.038, 4.013, 10.015], [-3.964, 3.962, 10.122], [-6.18, 4.77, 11.485], [-5.892, 7.414, 11.585], [-2.435, 5.586, 11.739], [-1.714, 2.654, 11.672], [-1.048, 8.768, 11.879], [1.213, 7.024, 11.758], [-3.426, 7.901, 12.406], [-4.224, 3.3, 12.622], [-0.02, 4.709, 12.461], [3.33, 8.29, 12.415], [-2.724, 10.493, 12.822], [-5.1, 9.69, 13.315], [-0.65, 6.865, 13.769], [1.076, 9.158, 13.611], [-4.798, 5.806, 13.593], [0.508, 2.346, 13.541], [-2.144, 4.068, 14.051], [-0.066, 0.052, 14.826], [-2.914, 7.104, 14.876], [-5.196, 2.761, 14.899], [1.035, 4.843, 14.776], [-6.198, 4.501, 16.547], [-0.348, 6.556, 16.422], [3.091, 6.055, 16.256], [-2.885, 4.283, 16.458], [-0.438, 2.814, 16.054], [-2.543, 9.057, 16.496], [0.965, 8.91, 16.156], [-5.102, 6.795, 16.313], [-4.654, 2.588, 17.391], [1.242, 4.53, 17.254], [-0.698, 0.542, 17.305], [-2.702, 6.606, 17.559], [-4.512, 5.08, 18.702], [1.492, 7.011, 18.366], [-3.102, 10.794, 18.536], [-1.092, 4.754, 18.538], [-0.834, 8.206, 18.592], [1.117, 2.203, 18.469], [-2.219, 2.445, 18.374], [-4.267, 8.411, 18.618], [-4.481, 2.581, 19.884], [1.386, 4.649, 19.78], [-0.819, 0.68, 19.77], [-2.578, 6.609, 20.128]]}, "structure_relaxed_in_r2scan": {"lattice_angstrom": [[4.015, 8.029, 0.0], [-8.029, 4.015, 0.0], [1.33, -5.877, 38.156]], "species": ["Ga", "Ga", "Ga", "Ga", "Ga", "Ga", "Ga", "Ga", "Pd", "Pd", "Pd", "Pd", "Ga", "Ga", "Ga", "Ga", "Ga", "Ga", "Ga", "Ga", "Pd", "Ga", "Ga", "Ga", "Ga", "As", "As", "As", "As", "As", "Al", "Al", "Al", "Al", "Al", "As", "As", "As", "As", "As", "Ga", "Ga", "Ga", "Ga", "Ga", "As", "As", "As", "As", "As", "Al", "Al", "Al", "Al", "Al", "As", "As", "As", "As", "As", "Ga", "Ga", "Ga", "Ga", "Ga", "As", "As", "As", "As", "As", "Al", "Al", "Al", "Al", "Al", "As", "As", "As", "As", "As", "Ga", "Ga", "Ga", "Ga", "Ga", "As", "As", "As", "As", "As", "Al", "Al", "Al", "Al", "Al", "As", "As", "As", "As", "As", "Ga", "Ga", "Ga", "Ga", "Ga", "Ga", "Ga", "Ga", "Ga", "Ga", "Ga", "Pd", "Pd", "Pd", "Pd", "Ga", "Ga", "Ga", "Ga", "Ga", "Ga", "Ga", "Ga", "Ga", "Ga", "Ga", "Ga", "Ga", "Ga", "Ga", "Ga", "Ga", "Ga", "Ga", "Pd", "Pd", "Pd", "Pd", "Ga", "Ga", "Ga", "Ga", "Ga", "Ga", "Ga", "Ga", "Ga", "Ga", "Ga", "Ga"], "cartesian_positions_angstrom": [[-0.16, 7.998, -17.036], [-3.88, 4.871, -17.002], [-0.367, 4.567, -16.959], [-2.495, 10.514, -16.85], [-3.649, 8.196, -16.74], [-1.533, 2.26, -16.721], [-6.123, 6.059, -16.649], [2.136, 6.852, -16.655], [-1.94, 6.382, -15.951], [-4.038, 2.449, -15.942], [1.969, 4.444, -15.793], [-0.104, 0.34, -15.344], [-5.675, 4.109, -14.79], [1.343, 8.656, -14.781], [-1.696, 8.756, -14.783], [-2.232, 4.034, -14.749], [0.285, 2.784, -14.595], [-4.307, 9.876, -14.508], [0.162, 5.807, -14.521], [-3.865, 6.304, -14.252], [-4.02, 4.081, -13.028], [-4.077, 11.89, -12.809], [-4.045, 8.182, -12.658], [0.026, 7.693, -12.731], [0.019, 4.222, -12.517], [-6.011, 4.003, -11.491], [-2.126, 4.026, -11.385], [-1.98, 8.016, -11.304], [2.004, 8.008, -11.305], [-5.988, 8.056, -11.197], [-1.967, 10.089, -9.972], [-6.042, 5.942, -9.958], [-2.024, 2.043, -9.944], [-2.041, 5.981, -9.911], [2.03, 6.048, -9.823], [-4.013, 2.023, -8.508], [-0.01, 1.999, -8.529], [-4.046, 6.005, -8.508], [-3.957, 10.043, -8.496], [-0.023, 6.027, -8.493], [0.005, 4.007, -7.096], [-0.015, 8.039, -7.088], [-4.01, 4.015, -7.078], [-4.016, 8.022, -7.096], [-8.025, 4.022, -7.086], [-6.021, 4.017, -5.661], [2.009, 4.015, -5.669], [2.003, 8.029, -5.671], [-1.999, 4.013, -5.665], [-2.015, 8.028, -5.663], [-2.007, 10.037, -4.256], [-6.022, 6.022, -4.256], [2.007, 6.022, -4.256], [-2.007, 2.007, -4.256], [-2.007, 6.022, -4.256], [0.0, 10.037, -2.844], [-4.015, 6.022, -2.844], [-4.015, 10.037, -2.844], [0.0, 2.007, -2.844], [0.0, 6.022, -2.844], [-4.015, 4.015, -1.422], [-4.015, 8.029, -1.422], [0.0, 0.0, -1.422], [0.0, 4.015, -1.422], [0.0, 8.029, -1.422], [-6.022, 4.015, 0.0], [2.007, 4.015, 0.0], [2.007, 8.029, 0.0], [-2.007, 4.015, 0.0], [-2.007, 8.029, 0.0], [-2.007, 10.037, 1.411], [-6.022, 6.022, 1.411], [2.007, 6.022, 1.411], [-2.007, 2.007, 1.411], [-2.007, 6.022, 1.411], [0.0, 10.037, 2.822], [-4.015, 6.022, 2.822], [-4.015, 10.037, 2.822], [0.0, 2.007, 2.822], [0.0, 6.022, 2.822], [-4.015, 4.015, 4.245], [-4.015, 8.029, 4.245], [0.0, 0.0, 4.245], [0.0, 4.015, 4.245], [0.0, 8.029, 4.245], [-6.022, 4.009, 5.681], [2.016, 3.995, 5.68], [2.011, 8.02, 5.682], [-2.011, 4.016, 5.634], [-2.013, 8.042, 5.681], [-2.038, 6.005, 7.047], [-2.002, 2.032, 7.052], [2.024, 6.0, 7.094], [-2.014, 10.044, 7.118], [-6.001, 6.005, 7.114], [-0.037, 5.954, 8.445], [-3.98, 2.051, 8.5], [-3.979, 5.967, 8.539], [-0.017, 2.031, 8.486], [-4.018, 10.041, 8.584], [0.066, 7.995, 9.777], [-4.019, 7.988, 9.973], [3.839, 8.085, 9.948], [0.056, 4.017, 9.997], [-3.915, 3.971, 10.107], [-6.17, 4.722, 11.415], [-5.903, 7.436, 11.577], [-2.37, 5.647, 11.648], [-1.732, 2.687, 11.602], [-1.073, 8.819, 11.853], [1.29, 6.978, 11.734], [-3.419, 7.91, 12.441], [-4.244, 3.282, 12.624], [-0.005, 4.737, 12.462], [3.328, 8.324, 12.411], [-2.756, 10.521, 12.798], [-5.092, 9.684, 13.37], [-0.689, 6.908, 13.721], [1.109, 9.185, 13.574], [-4.789, 5.763, 13.53], [0.515, 2.351, 13.522], [-2.163, 4.115, 14.011], [0.036, 0.058, 14.809], [-2.926, 6.952, 14.917], [-5.21, 2.739, 14.903], [0.999, 4.831, 14.786], [-6.163, 4.508, 16.601], [-0.371, 6.596, 16.398], [3.104, 6.051, 16.2], [-2.876, 4.263, 16.461], [-0.461, 2.819, 16.042], [-2.587, 9.049, 16.45], [0.976, 8.894, 16.109], [-5.122, 6.798, 16.364], [-4.646, 2.551, 17.387], [1.236, 4.566, 17.256], [-0.691, 0.528, 17.278], [-2.71, 6.596, 17.579], [-4.521, 5.115, 18.799], [1.499, 7.011, 18.37], [-3.112, 10.773, 18.544], [-1.106, 4.75, 18.546], [-0.818, 8.187, 18.653], [1.084, 2.219, 18.475], [-2.227, 2.431, 18.418], [-4.279, 8.403, 18.634], [-4.597, 2.605, 19.895], [1.384, 4.654, 19.773], [-0.803, 0.62, 19.771], [-2.572, 6.62, 20.176]]}}], "notes_on_the_results": {"notes": ["the search could add or remove atoms at the chemical potentials given, as if from a reservoir, and the interface energy includes what that gained; had the two crystals been their only source, with pure elements left over or the alloy's proportions shifted, the same cells would give 0.83 J/m², or less if those elements reacted in turn", "along (001) this ordered alloy is a stack of pure planes, and the search tried only three of each face's four endings, so which parent compound's layer meets the contact, and a surplus of up to a plane, may come from that limit or from only a slight preference"]}, "run_times": ["structure search with the learned potential PET-MAD (150 atoms): 1,026 s on 16 vCPUs (AMD EPYC).", "r²SCAN relaxation in our DFT code (150 atoms): 203 s on 16 vCPUs (AMD EPYC).", "r²SCAN single point in our DFT code (150 atoms): 238 s on 60 vCPUs (AMD EPYC)."]}